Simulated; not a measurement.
{"material": "amorphous Er₀.₆Al₀.₄O₁.₅ on 4H-SiC", "family": "amorphous insulators on GaN and silicon carbide", "design": {"channel": "4H-SiC", "host": "Er", "guest": "Al", "share": 0.4, "nitrogen": 0}, "what": "one periodic stack of amorphous Er₀.₆Al₀.₄O₁.₅ and 4H-SiC(0001), with two interfaces", "formula": "Al16Er24C120H24O72Si120", "method": "Quenched from the melt with the learned potential PET-MAD, and partly relaxed in r²SCAN (our DFT code) with the channel's inner planes held. The barriers use this stack's line-up, HSE06 edges for the channel, and dielectric-dependent PBE0 edges for the vibrating glass. The channel is two mirrored halves, whose backs are capped with hydrogen and face each other across a gap.", "check_against_measurements": {"summary": "Barriers for holes were compared with 18 photoemission values from three groups, mostly of simple oxides on GaN. A change of insulator within one group's values was 0.63 eV off, against 1.03 eV for predicting no change, but among the metal oxides alone it was hardly better than predicting no change. Barriers for electrons failed the same check (1.6 eV off, no better than no change), and oxynitrides, the interface's own dipole and the other properties are unchecked.", "properties": {"barrier for holes": {"bar": "missed, with an error in a change of 0.63 eV, where 0.5 was allowed and predicting no change gives 1.03", "least_change_taken_as_resolved": "0.65 eV"}}, "failed": {"barrier for electrons": "an error in a change of 1.63 eV, against a bar of 0.50 and 1.60 for predicting no change"}}, "known_limit": "Against 12 measured cases on GaN and SiC, ten of this method's conduction edges were within about 0.8 eV, as often high as low. MgO's was about 3 eV too low, and that of an oxide of Al and Ti 1.5 eV too high. So a change in the barrier for electrons between insulators was no better than predicting none. Where our DFT code holds a lanthanide's 4f shell in the core, it uses pslibrary's PAW files with an added f projector. That projector was set by agreement with VASP, so a repeat in VASP isn't wholly independent.", "caveats": ["The learned potential treated Er as Y. DFT has Er with its 4f shell in the core, so the edges leave out any 4f levels.", "By our own rule, a cell is partly crystallised if its cations' strongest Bragg peak is over half a perfect crystal's. Glassy ones have 0.15 to 0.4 of it, and some lie between.", "The hybrid's gaps of these glasses can miss those of real films by about 2 eV either way. Silica's is 9.9 eV against a measured 8.9 (Afanas'ev and Stesmans, 2000), and MgO's barriers on GaN are 2.3 eV for holes and 0.1 for electrons, against a measured 1.2 and 2.8 (Supardan and colleagues, 2019)."], "quench_ps": 13.8, "partly_crystallised": false, "strongest_bragg_peak_of_the_cations": 0.225, "barriers_ev": {"electrons": 0.782, "holes": 2.424}, "r2scan_gap_at_one_k_point_ev": 2.864, "largest_force_left_ev_angstrom": 0.064, "structure_from_learned_potential": {"lattice_angstrom": [[9.228, 5.328, 0.0], [-9.228, 5.328, 0.0], [0.0, 0.0, 45.495]], "sites_fractional": [["Si", 0.0005, 0.5113, 0.6009], ["Si", 0.1705, 0.8416, 0.6041], ["Si", 0.0005, 0.0042, 0.6034], ["Si", 0.1673, 0.3411, 0.6029], ["Si", 0.339, 0.674, 0.6025], ["Si", 0.3316, 0.1703, 0.6028], ["Si", 0.4996, 0.5023, 0.6005], ["Si", 0.6653, 0.8384, 0.603], ["Si", 0.4988, 0.0019, 0.6027], ["Si", 0.6633, 0.3393, 0.6013], ["Si", 0.83, 0.6702, 0.6027], ["Si", 0.8351, 0.1738, 0.6023], ["C", 0.1708, 0.6751, 0.5893], ["C", 0.3343, 0.0044, 0.5889], ["C", 0.1656, 0.1726, 0.5894], ["C", 0.3328, 0.5041, 0.5886], ["C", 0.5019, 0.839, 0.588], ["C", 0.4972, 0.3348, 0.5874], ["C", 0.6665, 0.6726, 0.5885], ["C", 0.8333, 0.0051, 0.5894], ["C", 0.6665, 0.1709, 0.5897], ["C", 0.8314, 0.5052, 0.588], ["C", 0.0006, 0.8361, 0.5898], ["C", 0.0005, 0.3402, 0.5887], ["Si", 0.1677, 0.6687, 0.5473], ["Si", 0.3332, 0.0003, 0.5473], ["Si", 0.1664, 0.1678, 0.5475], ["Si", 0.3328, 0.5004, 0.547], ["Si", 0.5003, 0.8342, 0.5469], ["Si", 0.4992, 0.333, 0.5465], ["Si", 0.667, 0.6681, 0.547], ["Si", 0.8332, 0.0008, 0.5474], ["Si", 0.6664, 0.167, 0.5473], ["Si", 0.8329, 0.5011, 0.5467], ["Si", 0.0002, 0.8336, 0.5477], ["Si", 0.0001, 0.3341, 0.547], ["C", 0.1667, 0.5, 0.5333], ["C", 0.3333, 0.8333, 0.5333], ["C", 0.1667, 1.0, 0.5333], ["C", 0.3333, 0.3333, 0.5333], ["C", 0.5, 0.6667, 0.5333], ["C", 0.5, 0.1667, 0.5333], ["C", 0.6667, 0.5, 0.5333], ["C", 0.8333, 0.8333, 0.5333], ["C", 0.6667, 1.0, 0.5333], ["C", 0.8333, 0.3333, 0.5333], ["C", 0.0, 0.6667, 0.5333], ["C", 0.0, 0.1667, 0.5333], ["Si", 0.1667, 0.5, 0.4917], ["Si", 0.3333, 0.8333, 0.4917], ["Si", 0.1667, 1.0, 0.4917], ["Si", 0.3333, 0.3333, 0.4917], ["Si", 0.5, 0.6667, 0.4917], ["Si", 0.5, 0.1667, 0.4917], ["Si", 0.6667, 0.5, 0.4917], ["Si", 0.8333, 0.8333, 0.4917], ["Si", 0.6667, 1.0, 0.4917], ["Si", 0.8333, 0.3333, 0.4917], ["Si", 0.0, 0.6667, 0.4917], ["Si", 0.0, 0.1667, 0.4917], ["C", 0.1667, 0.6667, 0.4778], ["C", 0.3333, 0.0, 0.4778], ["C", 0.1667, 0.1667, 0.4778], ["C", 0.3333, 0.5, 0.4778], ["C", 0.5, 0.8333, 0.4778], ["C", 0.5, 0.3333, 0.4778], ["C", 0.6667, 0.6667, 0.4778], ["C", 0.8333, 0.0, 0.4778], ["C", 0.6667, 0.1667, 0.4778], ["C", 0.8333, 0.5, 0.4778], ["C", 0.0, 0.8333, 0.4778], ["C", 0.0, 0.3333, 0.4778], ["Si", 0.1667, 0.6667, 0.4363], ["Si", 0.3333, 0.0, 0.4363], ["Si", 0.1667, 0.1667, 0.4363], ["Si", 0.3333, 0.5, 0.4363], ["Si", 0.5, 0.8333, 0.4363], ["Si", 0.5, 0.3333, 0.4363], ["Si", 0.6667, 0.6667, 0.4363], ["Si", 0.8333, 0.0, 0.4363], ["Si", 0.6667, 0.1667, 0.4363], ["Si", 0.8333, 0.5, 0.4363], ["Si", 0.0, 0.8333, 0.4363], ["Si", 0.0, 0.3333, 0.4363], ["C", 1.0, 0.5, 0.4226], ["C", 0.1667, 0.8333, 0.4226], ["C", 0.0, 0.0, 0.4226], ["C", 0.1667, 0.3333, 0.4226], ["C", 0.3333, 0.6667, 0.4226], ["C", 0.3333, 0.1667, 0.4226], ["C", 0.5, 0.5, 0.4226], ["C", 0.6667, 0.8333, 0.4226], ["C", 0.5, 1.0, 0.4226], ["C", 0.6667, 0.3333, 0.4226], ["C", 0.8333, 0.6667, 0.4226], ["C", 0.8333, 0.1667, 0.4226], ["Si", 1.0, 0.5, 0.381], ["Si", 0.1667, 0.8333, 0.381], ["Si", 0.0, 0.0, 0.381], ["Si", 0.1667, 0.3333, 0.381], ["Si", 0.3333, 0.6667, 0.381], ["Si", 0.3333, 0.1667, 0.381], ["Si", 0.5, 0.5, 0.381], ["Si", 0.6667, 0.8333, 0.381], ["Si", 0.5, 1.0, 0.381], ["Si", 0.6667, 0.3333, 0.381], ["Si", 0.8333, 0.6667, 0.381], ["Si", 0.8333, 0.1667, 0.381], ["C", 0.1667, 0.6667, 0.3671], ["C", 0.3333, 0.0, 0.3671], ["C", 0.1667, 0.1667, 0.3671], ["C", 0.3333, 0.5, 0.3671], ["C", 0.5, 0.8333, 0.3671], ["C", 0.5, 0.3333, 0.3671], ["C", 0.6667, 0.6667, 0.3671], ["C", 0.8333, 0.0, 0.3671], ["C", 0.6667, 0.1667, 0.3671], ["C", 0.8333, 0.5, 0.3671], ["C", 0.0, 0.8333, 0.3671], ["C", 0.0, 0.3333, 0.3671], ["H", 0.1667, 0.6667, 0.3436], ["H", 0.3333, 0.0, 0.3436], ["H", 0.1667, 0.1667, 0.3436], ["H", 0.3333, 0.5, 0.3436], ["H", 0.5, 0.8333, 0.3436], ["H", 0.5, 0.3333, 0.3436], ["H", 0.6667, 0.6667, 0.3436], ["H", 0.8333, 0.0, 0.3436], ["H", 0.6667, 0.1667, 0.3436], ["H", 0.8333, 0.5, 0.3436], ["H", 0.0, 0.8333, 0.3436], ["H", 0.0, 0.3333, 0.3436], ["Si", 0.0041, 0.5042, 0.9997], ["Si", 0.1682, 0.8339, 0.0026], ["Si", 0.0005, 0.0025, 0.9998], ["Si", 0.1711, 0.3388, 0.9981], ["Si", 0.3367, 0.6715, 0.0006], ["Si", 0.3327, 0.1648, 0.9991], ["Si", 0.5004, 0.4971, 0.9989], ["Si", 0.6657, 0.8348, 0.9994], ["Si", 0.5056, 0.0041, 0.001], ["Si", 0.6655, 0.3328, 0.9996], ["Si", 0.8346, 0.6694, 0.0007], ["Si", 0.8395, 0.1711, 0.9982], ["C", 0.1684, 0.6677, 0.0146], ["C", 0.3365, 0.0014, 0.014], ["C", 0.1676, 0.1697, 0.0127], ["C", 0.3364, 0.5026, 0.0131], ["C", 0.5032, 0.8366, 0.0142], ["C", 0.4989, 0.3315, 0.0135], ["C", 0.6665, 0.6678, 0.0128], ["C", 0.8333, 0.0014, 0.0128], ["C", 0.6722, 0.17, 0.0135], ["C", 0.8346, 0.5019, 0.0131], ["C", 0.0006, 0.8356, 0.0146], ["C", 0.0038, 0.3367, 0.0128], ["Si", 0.1667, 0.6663, 0.0558], ["Si", 0.3342, 0.0007, 0.0556], ["Si", 0.1669, 0.1677, 0.0548], ["Si", 0.3337, 0.4999, 0.0549], ["Si", 0.5008, 0.8339, 0.0556], ["Si", 0.4994, 0.3329, 0.055], ["Si", 0.6663, 0.6668, 0.055], ["Si", 0.8331, 0.0004, 0.0549], ["Si", 0.6681, 0.1674, 0.0551], ["Si", 0.8336, 0.5002, 0.0551], ["Si", 0.9997, 0.8337, 0.0558], ["Si", 0.0007, 0.3337, 0.0548], ["C", 0.1667, 0.5, 0.0691], ["C", 0.3333, 0.8333, 0.0691], ["C", 0.1667, 1.0, 0.0691], ["C", 0.3333, 0.3333, 0.0691], ["C", 0.5, 0.6667, 0.0691], ["C", 0.5, 0.1667, 0.0691], ["C", 0.6667, 0.5, 0.0691], ["C", 0.8333, 0.8333, 0.0691], ["C", 0.6667, 1.0, 0.0691], ["C", 0.8333, 0.3333, 0.0691], ["C", 0.0, 0.6667, 0.0691], ["C", 0.0, 0.1667, 0.0691], ["Si", 0.1667, 0.5, 0.1107], ["Si", 0.3333, 0.8333, 0.1107], ["Si", 0.1667, 1.0, 0.1107], ["Si", 0.3333, 0.3333, 0.1107], ["Si", 0.5, 0.6667, 0.1107], ["Si", 0.5, 0.1667, 0.1107], ["Si", 0.6667, 0.5, 0.1107], ["Si", 0.8333, 0.8333, 0.1107], ["Si", 0.6667, 1.0, 0.1107], ["Si", 0.8333, 0.3333, 0.1107], ["Si", 0.0, 0.6667, 0.1107], ["Si", 0.0, 0.1667, 0.1107], ["C", 0.1667, 0.6667, 0.1246], ["C", 0.3333, 0.0, 0.1246], ["C", 0.1667, 0.1667, 0.1246], ["C", 0.3333, 0.5, 0.1246], ["C", 0.5, 0.8333, 0.1246], ["C", 0.5, 0.3333, 0.1246], ["C", 0.6667, 0.6667, 0.1246], ["C", 0.8333, 0.0, 0.1246], ["C", 0.6667, 0.1667, 0.1246], ["C", 0.8333, 0.5, 0.1246], ["C", 0.0, 0.8333, 0.1246], ["C", 0.0, 0.3333, 0.1246], ["Si", 0.1667, 0.6667, 0.166], ["Si", 0.3333, 0.0, 0.166], ["Si", 0.1667, 0.1667, 0.166], ["Si", 0.3333, 0.5, 0.166], ["Si", 0.5, 0.8333, 0.166], ["Si", 0.5, 0.3333, 0.166], ["Si", 0.6667, 0.6667, 0.166], ["Si", 0.8333, 0.0, 0.166], ["Si", 0.6667, 0.1667, 0.166], ["Si", 0.8333, 0.5, 0.166], ["Si", 0.0, 0.8333, 0.166], ["Si", 0.0, 0.3333, 0.166], ["C", 1.0, 0.5, 0.1798], ["C", 0.1667, 0.8333, 0.1798], ["C", 0.0, 0.0, 0.1798], ["C", 0.1667, 0.3333, 0.1798], ["C", 0.3333, 0.6667, 0.1798], ["C", 0.3333, 0.1667, 0.1798], ["C", 0.5, 0.5, 0.1798], ["C", 0.6667, 0.8333, 0.1798], ["C", 0.5, 1.0, 0.1798], ["C", 0.6667, 0.3333, 0.1798], ["C", 0.8333, 0.6667, 0.1798], ["C", 0.8333, 0.1667, 0.1798], ["Si", 1.0, 0.5, 0.2214], ["Si", 0.1667, 0.8333, 0.2214], ["Si", 0.0, 0.0, 0.2214], ["Si", 0.1667, 0.3333, 0.2214], ["Si", 0.3333, 0.6667, 0.2214], ["Si", 0.3333, 0.1667, 0.2214], ["Si", 0.5, 0.5, 0.2214], ["Si", 0.6667, 0.8333, 0.2214], ["Si", 0.5, 1.0, 0.2214], ["Si", 0.6667, 0.3333, 0.2214], ["Si", 0.8333, 0.6667, 0.2214], ["Si", 0.8333, 0.1667, 0.2214], ["C", 0.1667, 0.6667, 0.2352], ["C", 0.3333, 0.0, 0.2352], ["C", 0.1667, 0.1667, 0.2352], ["C", 0.3333, 0.5, 0.2352], ["C", 0.5, 0.8333, 0.2352], ["C", 0.5, 0.3333, 0.2352], ["C", 0.6667, 0.6667, 0.2352], ["C", 0.8333, 0.0, 0.2352], ["C", 0.6667, 0.1667, 0.2352], ["C", 0.8333, 0.5, 0.2352], ["C", 0.0, 0.8333, 0.2352], ["C", 0.0, 0.3333, 0.2352], ["H", 0.1667, 0.6667, 0.2588], ["H", 0.3333, 0.0, 0.2588], ["H", 0.1667, 0.1667, 0.2588], ["H", 0.3333, 0.5, 0.2588], ["H", 0.5, 0.8333, 0.2588], ["H", 0.5, 0.3333, 0.2588], ["H", 0.6667, 0.6667, 0.2588], ["H", 0.8333, 0.0, 0.2588], ["H", 0.6667, 0.1667, 0.2588], ["H", 0.8333, 0.5, 0.2588], ["H", 0.0, 0.8333, 0.2588], ["H", 0.0, 0.3333, 0.2588], ["O", 0.0623, 0.9781, 0.8514], ["O", 0.8176, 0.4635, 0.8071], ["O", 0.0004, 0.516, 0.6369], ["Er", 0.6423, 0.6546, 0.9321], ["O", 0.7951, 0.1389, 0.788], ["O", 0.7692, 0.872, 0.8086], ["O", 0.6648, 0.331, 0.9641], ["Er", 0.8463, 0.9846, 0.6716], ["O", 0.4357, 0.1216, 0.6876], ["O", 0.6526, 0.7544, 0.8865], ["O", 0.9476, 0.3355, 0.9108], ["O", 0.7057, 0.2474, 0.7189], ["Er", 0.7888, 0.2303, 0.8299], ["O", 0.0584, 0.3893, 0.8474], ["O", 0.1566, 0.8343, 0.9665], ["O", 0.85, 0.1965, 0.6396], ["O", 0.8127, 0.6551, 0.6391], ["O", 0.3662, 0.6878, 0.638], ["O", 0.5046, 0.4961, 0.6359], ["Er", 0.0465, 0.003, 0.7287], ["O", 0.9959, 0.9885, 0.9637], ["Er", 0.3301, 0.9732, 0.9332], ["Al", 0.9133, 0.1644, 0.9258], ["O", 0.6592, 0.8476, 0.6394], ["O", 0.5564, 0.5293, 0.6875], ["Er", 0.3038, 0.5621, 0.8082], ["Al", 0.0646, 0.3483, 0.7191], ["O", 0.8043, 0.5997, 0.9088], ["O", 0.0763, 0.6021, 0.8975], ["Al", 0.8943, 0.0494, 0.7945], ["Al", 0.8653, 0.428, 0.7144], ["O", 0.5744, 0.0992, 0.8473], ["Er", 0.7126, 0.6094, 0.7223], ["O", 0.5059, 0.4905, 0.9631], ["Al", 0.6533, 0.4994, 0.658], ["O", 0.0125, 0.5123, 0.9633], ["Er", 0.4611, 0.178, 0.734], ["O", 0.2773, 0.8983, 0.8442], ["Al", 0.8056, 0.5287, 0.842], ["O", 0.9782, 0.3897, 0.6886], ["O", 0.5751, 0.3991, 0.7481], ["Er", 0.4717, 0.5417, 0.8672], ["Er", 0.3937, 0.696, 0.7379], ["O", 0.5137, 0.0065, 0.9646], ["Er", 0.8186, 0.8392, 0.8521], ["O", 0.0935, 0.8157, 0.7975], ["Er", 0.3628, 0.5226, 0.6719], ["O", 0.3422, 0.3856, 0.7984], ["O", 0.8644, 0.8203, 0.6975], ["Er", 0.5809, 0.482, 0.7908], ["O", 0.2393, 0.6785, 0.7769], ["O", 0.8482, 0.1716, 0.9622], ["O", 0.2437, 0.1371, 0.7537], ["Al", 0.101, 0.8522, 0.8354], ["O", 0.159, 0.3621, 0.6399], ["O", 0.8195, 0.4065, 0.8657], ["O", 0.737, 0.0317, 0.9136], ["Er", 0.9882, 0.7286, 0.675], ["Al", 0.2471, 0.1989, 0.7905], ["Al", 0.9829, 0.6994, 0.8944], ["O", 0.4194, 0.7358, 0.691], ["O", 0.2513, 0.4661, 0.7169], ["Al", 0.0081, 0.8418, 0.9508], ["O", 0.6566, 0.9987, 0.6858], ["O", 0.7686, 0.6695, 0.7693], ["O", 0.9519, 0.7025, 0.8548], ["O", 0.9407, 0.6199, 0.7261], ["Er", 0.0834, 0.1928, 0.8588], ["O", 0.3249, 0.1493, 0.9632], ["Er", 0.574, 0.9184, 0.8729], ["O", 0.4987, 0.9931, 0.6393], ["Al", 0.7019, 0.7918, 0.7731], ["O", 0.9875, 0.1579, 0.71], ["O", 0.4215, 0.6895, 0.8455], ["O", 0.9944, 0.9995, 0.6388], ["Er", 0.2969, 0.2766, 0.927], ["Al", 0.2805, 0.0255, 0.6645], ["Er", 0.6495, 0.1923, 0.6714], ["O", 0.3928, 0.5139, 0.9127], ["O", 0.3835, 0.1469, 0.9044], ["Al", 0.9901, 0.4366, 0.8776], ["O", 0.662, 0.5641, 0.84], ["Al", 0.5127, 0.8533, 0.6612], ["O", 0.1506, 0.9451, 0.6927], ["Er", 0.3383, 0.9238, 0.7951], ["O", 0.3228, 0.1607, 0.6382], ["O", 0.0708, 0.1773, 0.9088], ["Er", 0.8273, 0.4313, 0.9338], ["Er", 0.9867, 0.6027, 0.7727], ["O", 0.3375, 0.6853, 0.9651], ["O", 0.8743, 0.9724, 0.7593], ["O", 0.8304, 0.062, 0.8525], ["Er", 0.2067, 0.5394, 0.9337], ["O", 0.654, 0.3485, 0.6372], ["O", 0.0745, 0.1518, 0.8054], ["Er", 0.7149, 0.0592, 0.7405], ["O", 0.4802, 0.9941, 0.7549], ["O", 0.5093, 0.6546, 0.7826], ["Al", 0.6012, 0.9437, 0.9403], ["O", 0.6525, 0.8331, 0.962], ["O", 0.7747, 0.4839, 0.6857], ["Al", 0.0016, 0.3666, 0.6518], ["O", 0.3607, 0.1382, 0.8065], ["O", 0.9737, 0.4039, 0.7443], ["O", 0.18, 0.3513, 0.9617], ["O", 0.4536, 0.875, 0.9138], ["O", 0.1791, 0.8561, 0.6407], ["O", 0.6272, 0.8154, 0.739], ["Er", 0.3858, 0.132, 0.8567], ["O", 0.8443, 0.6856, 0.9636], ["O", 0.3218, 0.3057, 0.8635], ["O", 0.0747, 0.8565, 0.915]]}, "structure_after_r2scan": {"lattice_angstrom": [[9.228, 5.328, 0.0], [-9.228, 5.328, 0.0], [0.0, 0.0, 45.495]], "sites_fractional": [["Si", 0.9999, 0.5071, 0.6015], ["Si", 0.1689, 0.8365, 0.6037], ["Si", 0.9986, 0.0001, 0.604], ["Si", 0.1678, 0.3372, 0.6028], ["Si", 0.3383, 0.6696, 0.6027], ["Si", 0.3303, 0.1651, 0.6034], ["Si", 0.4997, 0.4985, 0.6006], ["Si", 0.6652, 0.834, 0.6029], ["Si", 0.4978, 0.997, 0.6027], ["Si", 0.6619, 0.3334, 0.6016], ["Si", 0.8295, 0.6656, 0.6028], ["Si", 0.8335, 0.1692, 0.6024], ["C", 0.1697, 0.6705, 0.5894], ["C", 0.3336, 0.0005, 0.589], ["C", 0.1649, 0.1684, 0.5897], ["C", 0.333, 0.5007, 0.5886], ["C", 0.5011, 0.8349, 0.5881], ["C", 0.4962, 0.3306, 0.5877], ["C", 0.6664, 0.6688, 0.5885], ["C", 0.8326, 0.0016, 0.5895], ["C", 0.6652, 0.1665, 0.5896], ["C", 0.8309, 0.5006, 0.5883], ["C", 0.9994, 0.8327, 0.59], ["C", 0.0001, 0.3367, 0.589], ["Si", 0.1676, 0.6679, 0.5474], ["Si", 0.3333, 0.9998, 0.5474], ["Si", 0.1664, 0.1671, 0.5477], ["Si", 0.333, 0.4999, 0.547], ["Si", 0.5002, 0.8336, 0.547], ["Si", 0.4988, 0.3321, 0.5468], ["Si", 0.667, 0.6675, 0.5471], ["Si", 0.8331, 0.0002, 0.5475], ["Si", 0.6661, 0.1662, 0.5473], ["Si", 0.8328, 0.5002, 0.5469], ["Si", 0.9999, 0.833, 0.5477], ["Si", 0.0001, 0.3337, 0.5471], ["C", 0.1667, 0.5, 0.5333], ["C", 0.3333, 0.8333, 0.5333], ["C", 0.1667, 1.0, 0.5333], ["C", 0.3333, 0.3333, 0.5333], ["C", 0.5, 0.6667, 0.5333], ["C", 0.5, 0.1667, 0.5333], ["C", 0.6667, 0.5, 0.5333], ["C", 0.8333, 0.8333, 0.5333], ["C", 0.6667, 1.0, 0.5333], ["C", 0.8333, 0.3333, 0.5333], ["C", 0.0, 0.6667, 0.5333], ["C", 0.0, 0.1667, 0.5333], ["Si", 0.1667, 0.5, 0.4917], ["Si", 0.3333, 0.8333, 0.4917], ["Si", 0.1667, 1.0, 0.4917], ["Si", 0.3333, 0.3333, 0.4917], ["Si", 0.5, 0.6667, 0.4917], ["Si", 0.5, 0.1667, 0.4917], ["Si", 0.6667, 0.5, 0.4917], ["Si", 0.8333, 0.8333, 0.4917], ["Si", 0.6667, 1.0, 0.4917], ["Si", 0.8333, 0.3333, 0.4917], ["Si", 0.0, 0.6667, 0.4917], ["Si", 0.0, 0.1667, 0.4917], ["C", 0.1667, 0.6667, 0.4778], ["C", 0.3333, 0.0, 0.4778], ["C", 0.1667, 0.1667, 0.4778], ["C", 0.3333, 0.5, 0.4778], ["C", 0.5, 0.8333, 0.4778], ["C", 0.5, 0.3333, 0.4778], ["C", 0.6667, 0.6667, 0.4778], ["C", 0.8333, 0.0, 0.4778], ["C", 0.6667, 0.1667, 0.4778], ["C", 0.8333, 0.5, 0.4778], ["C", 0.0, 0.8333, 0.4778], ["C", 0.0, 0.3333, 0.4778], ["Si", 0.1667, 0.6667, 0.4363], ["Si", 0.3333, 0.0, 0.4363], ["Si", 0.1667, 0.1667, 0.4363], ["Si", 0.3333, 0.5, 0.4363], ["Si", 0.5, 0.8333, 0.4363], ["Si", 0.5, 0.3333, 0.4363], ["Si", 0.6667, 0.6667, 0.4363], ["Si", 0.8333, 0.0, 0.4363], ["Si", 0.6667, 0.1667, 0.4363], ["Si", 0.8333, 0.5, 0.4363], ["Si", 0.0, 0.8333, 0.4363], ["Si", 0.0, 0.3333, 0.4363], ["C", 1.0, 0.5, 0.4226], ["C", 0.1667, 0.8333, 0.4226], ["C", 0.0, 0.0, 0.4226], ["C", 0.1667, 0.3333, 0.4226], ["C", 0.3333, 0.6667, 0.4226], ["C", 0.3333, 0.1667, 0.4226], ["C", 0.5, 0.5, 0.4226], ["C", 0.6667, 0.8333, 0.4226], ["C", 0.5, 1.0, 0.4226], ["C", 0.6667, 0.3333, 0.4226], ["C", 0.8333, 0.6667, 0.4226], ["C", 0.8333, 0.1667, 0.4226], ["Si", 1.0, 0.5, 0.381], ["Si", 0.1667, 0.8333, 0.381], ["Si", 0.0, 0.0, 0.381], ["Si", 0.1667, 0.3333, 0.381], ["Si", 0.3333, 0.6667, 0.381], ["Si", 0.3333, 0.1667, 0.381], ["Si", 0.5, 0.5, 0.381], ["Si", 0.6667, 0.8333, 0.381], ["Si", 0.5, 1.0, 0.381], ["Si", 0.6667, 0.3333, 0.381], ["Si", 0.8333, 0.6667, 0.381], ["Si", 0.8333, 0.1667, 0.381], ["C", 0.1667, 0.6667, 0.3671], ["C", 0.3333, 0.0, 0.3671], ["C", 0.1667, 0.1667, 0.3671], ["C", 0.3333, 0.5, 0.3671], ["C", 0.5, 0.8333, 0.3671], ["C", 0.5, 0.3333, 0.3671], ["C", 0.6667, 0.6667, 0.3671], ["C", 0.8333, 0.0, 0.3671], ["C", 0.6667, 0.1667, 0.3671], ["C", 0.8333, 0.5, 0.3671], ["C", 0.0, 0.8333, 0.3671], ["C", 0.0, 0.3333, 0.3671], ["H", 0.1667, 0.6667, 0.3436], ["H", 0.3333, 0.0, 0.3436], ["H", 0.1667, 0.1667, 0.3436], ["H", 0.3333, 0.5, 0.3436], ["H", 0.5, 0.8333, 0.3436], ["H", 0.5, 0.3333, 0.3436], ["H", 0.6667, 0.6667, 0.3436], ["H", 0.8333, 0.0, 0.3436], ["H", 0.6667, 0.1667, 0.3436], ["H", 0.8333, 0.5, 0.3436], ["H", 0.0, 0.8333, 0.3436], ["H", 0.0, 0.3333, 0.3436], ["Si", 0.0021, 0.4996, 0.9995], ["Si", 0.1664, 0.8303, 0.0026], ["Si", 0.9992, 0.9985, 0.9995], ["Si", 0.1687, 0.3332, 0.9981], ["Si", 0.3337, 0.6665, 0.0001], ["Si", 0.3318, 0.1609, 0.9988], ["Si", 0.4983, 0.4938, 0.9991], ["Si", 0.6633, 0.8281, 0.9996], ["Si", 0.5036, 0.9994, 0.0009], ["Si", 0.6633, 0.3293, 0.9997], ["Si", 0.8326, 0.6663, 0.0009], ["Si", 0.8364, 0.1659, 0.9982], ["C", 0.1666, 0.6642, 0.0144], ["C", 0.3353, 0.9978, 0.0139], ["C", 0.1664, 0.1654, 0.0125], ["C", 0.3339, 0.4987, 0.013], ["C", 0.5008, 0.8319, 0.014], ["C", 0.4971, 0.3283, 0.0135], ["C", 0.6649, 0.6635, 0.0133], ["C", 0.8316, 0.997, 0.0125], ["C", 0.6699, 0.166, 0.0134], ["C", 0.8333, 0.4988, 0.0129], ["C", 0.9994, 0.8326, 0.0146], ["C", 0.0015, 0.3322, 0.0127], ["Si", 0.1665, 0.6657, 0.0556], ["Si", 0.3342, 0.0001, 0.0554], ["Si", 0.1667, 0.1669, 0.0546], ["Si", 0.3332, 0.4994, 0.0548], ["Si", 0.5003, 0.8329, 0.0554], ["Si", 0.4989, 0.3321, 0.055], ["Si", 0.666, 0.666, 0.0551], ["Si", 0.8328, 0.9995, 0.0547], ["Si", 0.6676, 0.1666, 0.055], ["Si", 0.8334, 0.4997, 0.055], ["Si", 0.9995, 0.8333, 0.0557], ["Si", 0.0004, 0.333, 0.0547], ["C", 0.1667, 0.5, 0.0691], ["C", 0.3333, 0.8333, 0.0691], ["C", 0.1667, 1.0, 0.0691], ["C", 0.3333, 0.3333, 0.0691], ["C", 0.5, 0.6667, 0.0691], ["C", 0.5, 0.1667, 0.0691], ["C", 0.6667, 0.5, 0.0691], ["C", 0.8333, 0.8333, 0.0691], ["C", 0.6667, 1.0, 0.0691], ["C", 0.8333, 0.3333, 0.0691], ["C", 0.0, 0.6667, 0.0691], ["C", 0.0, 0.1667, 0.0691], ["Si", 0.1667, 0.5, 0.1107], ["Si", 0.3333, 0.8333, 0.1107], ["Si", 0.1667, 1.0, 0.1107], ["Si", 0.3333, 0.3333, 0.1107], ["Si", 0.5, 0.6667, 0.1107], ["Si", 0.5, 0.1667, 0.1107], ["Si", 0.6667, 0.5, 0.1107], ["Si", 0.8333, 0.8333, 0.1107], ["Si", 0.6667, 1.0, 0.1107], ["Si", 0.8333, 0.3333, 0.1107], ["Si", 0.0, 0.6667, 0.1107], ["Si", 0.0, 0.1667, 0.1107], ["C", 0.1667, 0.6667, 0.1246], ["C", 0.3333, 0.0, 0.1246], ["C", 0.1667, 0.1667, 0.1246], ["C", 0.3333, 0.5, 0.1246], ["C", 0.5, 0.8333, 0.1246], ["C", 0.5, 0.3333, 0.1246], ["C", 0.6667, 0.6667, 0.1246], ["C", 0.8333, 0.0, 0.1246], ["C", 0.6667, 0.1667, 0.1246], ["C", 0.8333, 0.5, 0.1246], ["C", 0.0, 0.8333, 0.1246], ["C", 0.0, 0.3333, 0.1246], ["Si", 0.1667, 0.6667, 0.166], ["Si", 0.3333, 0.0, 0.166], ["Si", 0.1667, 0.1667, 0.166], ["Si", 0.3333, 0.5, 0.166], ["Si", 0.5, 0.8333, 0.166], ["Si", 0.5, 0.3333, 0.166], ["Si", 0.6667, 0.6667, 0.166], ["Si", 0.8333, 0.0, 0.166], ["Si", 0.6667, 0.1667, 0.166], ["Si", 0.8333, 0.5, 0.166], ["Si", 0.0, 0.8333, 0.166], ["Si", 0.0, 0.3333, 0.166], ["C", 1.0, 0.5, 0.1798], ["C", 0.1667, 0.8333, 0.1798], ["C", 0.0, 0.0, 0.1798], ["C", 0.1667, 0.3333, 0.1798], ["C", 0.3333, 0.6667, 0.1798], ["C", 0.3333, 0.1667, 0.1798], ["C", 0.5, 0.5, 0.1798], ["C", 0.6667, 0.8333, 0.1798], ["C", 0.5, 1.0, 0.1798], ["C", 0.6667, 0.3333, 0.1798], ["C", 0.8333, 0.6667, 0.1798], ["C", 0.8333, 0.1667, 0.1798], ["Si", 1.0, 0.5, 0.2214], ["Si", 0.1667, 0.8333, 0.2214], ["Si", 0.0, 0.0, 0.2214], ["Si", 0.1667, 0.3333, 0.2214], ["Si", 0.3333, 0.6667, 0.2214], ["Si", 0.3333, 0.1667, 0.2214], ["Si", 0.5, 0.5, 0.2214], ["Si", 0.6667, 0.8333, 0.2214], ["Si", 0.5, 1.0, 0.2214], ["Si", 0.6667, 0.3333, 0.2214], ["Si", 0.8333, 0.6667, 0.2214], ["Si", 0.8333, 0.1667, 0.2214], ["C", 0.1667, 0.6667, 0.2352], ["C", 0.3333, 0.0, 0.2352], ["C", 0.1667, 0.1667, 0.2352], ["C", 0.3333, 0.5, 0.2352], ["C", 0.5, 0.8333, 0.2352], ["C", 0.5, 0.3333, 0.2352], ["C", 0.6667, 0.6667, 0.2352], ["C", 0.8333, 0.0, 0.2352], ["C", 0.6667, 0.1667, 0.2352], ["C", 0.8333, 0.5, 0.2352], ["C", 0.0, 0.8333, 0.2352], ["C", 0.0, 0.3333, 0.2352], ["H", 0.1667, 0.6667, 0.2588], ["H", 0.3333, 0.0, 0.2588], ["H", 0.1667, 0.1667, 0.2588], ["H", 0.3333, 0.5, 0.2588], ["H", 0.5, 0.8333, 0.2588], ["H", 0.5, 0.3333, 0.2588], ["H", 0.6667, 0.6667, 0.2588], ["H", 0.8333, 0.0, 0.2588], ["H", 0.6667, 0.1667, 0.2588], ["H", 0.8333, 0.5, 0.2588], ["H", 0.0, 0.8333, 0.2588], ["H", 0.0, 0.3333, 0.2588], ["O", 0.038, 0.9385, 0.8499], ["O", 0.8143, 0.4476, 0.8051], ["O", 0.0006, 0.5098, 0.6378], ["Er", 0.6482, 0.6367, 0.9331], ["O", 0.7927, 0.1139, 0.7896], ["O", 0.7685, 0.848, 0.8069], ["O", 0.6609, 0.3258, 0.9643], ["Er", 0.841, 0.9634, 0.6727], ["O", 0.4346, 0.1065, 0.6877], ["O", 0.6433, 0.7196, 0.8873], ["O", 0.9337, 0.3035, 0.9112], ["O", 0.7056, 0.2311, 0.7182], ["Er", 0.7814, 0.1873, 0.8329], ["O", 0.0274, 0.3312, 0.8492], ["O", 0.1536, 0.8297, 0.9665], ["O", 0.8464, 0.1903, 0.6396], ["O", 0.8132, 0.6472, 0.6393], ["O", 0.3659, 0.6801, 0.6382], ["O", 0.5068, 0.4916, 0.6361], ["Er", 0.0454, 0.9804, 0.7277], ["O", 0.9963, 0.9839, 0.9632], ["Er", 0.3256, 0.9574, 0.9341], ["Al", 0.9024, 0.1361, 0.9266], ["O", 0.6598, 0.8391, 0.6394], ["O", 0.5578, 0.5138, 0.6879], ["Er", 0.3206, 0.542, 0.8052], ["Al", 0.0701, 0.3252, 0.7178], ["O", 0.7982, 0.5668, 0.9107], ["O", 0.0654, 0.5688, 0.8973], ["Al", 0.8967, 0.027, 0.7936], ["Al", 0.8707, 0.4061, 0.7141], ["O", 0.5658, 0.0645, 0.8501], ["Er", 0.7188, 0.5798, 0.7213], ["O", 0.5033, 0.4883, 0.9634], ["Al", 0.654, 0.4884, 0.6578], ["O", 0.0097, 0.503, 0.9631], ["Er", 0.4572, 0.1586, 0.7338], ["O", 0.2662, 0.8707, 0.8439], ["Al", 0.7978, 0.498, 0.8409], ["O", 0.9836, 0.3723, 0.6886], ["O", 0.5774, 0.3768, 0.7476], ["Er", 0.462, 0.5067, 0.8679], ["Er", 0.3954, 0.6723, 0.7371], ["O", 0.5092, 0.9949, 0.9643], ["Er", 0.8011, 0.8016, 0.8503], ["O", 0.088, 0.7798, 0.7973], ["Er", 0.3669, 0.5125, 0.671], ["O", 0.3516, 0.3622, 0.797], ["O", 0.8646, 0.7988, 0.6978], ["Er", 0.5902, 0.4675, 0.7892], ["O", 0.2452, 0.6557, 0.7756], ["O", 0.8431, 0.1653, 0.9622], ["O", 0.241, 0.1071, 0.7541], ["Al", 0.0883, 0.8191, 0.8351], ["O", 0.1617, 0.3576, 0.6398], ["O", 0.8068, 0.3724, 0.8641], ["O", 0.7255, 0.0013, 0.9149], ["Er", 0.9882, 0.7124, 0.6736], ["Al", 0.2472, 0.1744, 0.7909], ["Al", 0.9734, 0.6689, 0.8949], ["O", 0.4246, 0.7204, 0.6909], ["O", 0.2569, 0.4486, 0.7157], ["Al", 0.0052, 0.8342, 0.9502], ["O", 0.6559, 0.9865, 0.6853], ["O", 0.7654, 0.6523, 0.7665], ["O", 0.9419, 0.6689, 0.8551], ["O", 0.9411, 0.5914, 0.7275], ["Er", 0.0745, 0.1553, 0.8594], ["O", 0.3233, 0.1406, 0.963], ["Er", 0.5719, 0.888, 0.8749], ["O", 0.4979, 0.9849, 0.6394], ["Al", 0.704, 0.7773, 0.7707], ["O", 0.998, 0.137, 0.7083], ["O", 0.4228, 0.6542, 0.8442], ["O", 0.9889, 0.9926, 0.6393], ["Er", 0.277, 0.2492, 0.9266], ["Al", 0.2795, 0.012, 0.6644], ["Er", 0.6467, 0.1769, 0.6712], ["O", 0.3673, 0.4782, 0.9114], ["O", 0.3614, 0.118, 0.9041], ["Al", 0.9746, 0.4005, 0.8781], ["O", 0.6536, 0.5345, 0.8397], ["Al", 0.5126, 0.8422, 0.6609], ["O", 0.1512, 0.9225, 0.6928], ["Er", 0.3282, 0.8989, 0.795], ["O", 0.3198, 0.1503, 0.6388], ["O", 0.0569, 0.1449, 0.9087], ["Er", 0.8256, 0.4026, 0.9349], ["Er", 0.9914, 0.5709, 0.7725], ["O", 0.331, 0.6741, 0.9644], ["O", 0.8776, 0.9569, 0.758], ["O", 0.809, 0.0156, 0.8542], ["Er", 0.2026, 0.5211, 0.9339], ["O", 0.6507, 0.3364, 0.6376], ["O", 0.0748, 0.13, 0.8058], ["Er", 0.7099, 0.0504, 0.7429], ["O", 0.4827, 0.9912, 0.757], ["O", 0.5111, 0.6298, 0.7795], ["Al", 0.5858, 0.917, 0.9409], ["O", 0.6469, 0.816, 0.9624], ["O", 0.7814, 0.4719, 0.6852], ["Al", 0.0015, 0.3569, 0.6512], ["O", 0.3489, 0.1046, 0.8081], ["O", 0.9753, 0.3728, 0.744], ["O", 0.1753, 0.339, 0.9616], ["O", 0.4431, 0.8547, 0.914], ["O", 0.1752, 0.8456, 0.6404], ["O", 0.622, 0.8174, 0.7403], ["Er", 0.38, 0.099, 0.857], ["O", 0.8403, 0.6852, 0.964], ["O", 0.3098, 0.2721, 0.8623], ["O", 0.0633, 0.8302, 0.9145]]}, "definitions": "The barrier for holes is the channel's valence edge less the insulator's, and that for electrons is the insulator's conduction edge less the channel's. By our own rule, the glass's valence edge passes over one filled level for every 20 anions, which in oxides usually puts it 0.2 to 0.7 eV under the highest, and with nitrogen can put it further. Its conduction edge passes over up to as many empty levels that are spread over fewer than ten atoms.", "run_times": ["r²SCAN and HSE06 on the channel's crystal in our DFT code (8 atoms): 8 s on 16 vCPUs (Intel Xeon).", "melt, quench and vibrations of the glass with PET-MAD, 6 runs (105 atoms): 2,084 to 3,190 s each on 4 vCPUs (AMD EPYC).", "r²SCAN relaxation of the glass in our DFT code, 6 runs (105 atoms): 154 to 418 s each on 16 vCPUs (Intel Xeon).", "levels of the glass in our DFT code, once with HSE06 and twice with dielectric-dependent PBE0, 6 runs (105 atoms): 184 to 761 s each on 16 vCPUs (AMD EPYC, Intel Xeon).", "melt and quench of the insulator on the channel with PET-MAD, 10 runs (280 atoms): 566 to 3,637 s each on 16 vCPUs (AMD EPYC, Intel Xeon).", "r²SCAN relaxation of the stack in our DFT code, 10 runs (376 atoms): 188 to 374 s each on 16 vCPUs (AMD EPYC, Intel Xeon)."]}